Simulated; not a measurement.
{"formula": "Hf4CoAu", "space_group": "P4/mmm", "property": "magnetic ground state among collinear orders", "method": {"name": "r²SCAN", "program": "dft", "known_error": "On metals of V to Ni other than oxides and halides in our tests, it told rightly whether a magnet has a net moment or is an antiferromagnet in 82 of 96, made strong magnets' net moments 14% too large on average, and gave moments to 13 of 22 that have no magnetic order. Its competing phases and elements may have used any of our builds. Put on one zero, their energies agreed within 0.13 meV per atom in nine of ten, but about one magnetic run in fifty ended in another state."}, "notes": ["The moments are spins alone, and a site's is that within a sphere whose radius is about 0.4 of its atom's shortest bond.", "A label such as Hf1 counts that element's sites, in the structure's order.", "The values with spin–orbit coupling rest on a further run, with no atom moved and the spins started along c. All the others leave it out.", "r²SCAN puts the magnetic metals Cr, Fe and Co too low in energy beside many of their compounds, so one that has been made can seem unstable, most of all where that element is among its competing phases.", "Plain r²SCAN's moments in the antiferromagnetic metals that we tested were about right where the measured ones are large, but 1 to 2 μB too high where those are about 2 μB or less. Plain r²SCAN also gives moments, small or large, to many metals that have no magnetic order."], "caution": "Some of these results are doubtful; see the notes after them.", "structure": {"cell": {"a": 3.19, "c": 11.225}, "sites": [["Hf", "2g", 0, 0, 0.3281], ["Hf", "2h", 0.5, 0.5, 0.1422], ["Co", "1a", 0, 0, 0], ["Au", "1d", 0.5, 0.5, 0.5]], "relaxed_in": "r²SCAN", "starting_structure": "a guess, made by putting other elements into a structure that a learned potential had relaxed, and scaling its cell"}, "values": {"magnetic_order": "antiferromagnetic", "kind_of_order_is_decided_in_this_method": false, "net_moment_μB_per_formula_unit": 0.0, "site_moments_μB": {"Hf1": [0.04, -0.04], "Hf2": [0.08, -0.08], "Co": [1.39, -1.39]}, "with_spin_orbit": {"sizes_of_spin_moments_μB": {"Co": 1.35}}, "without_it_on_the_same_k_points": {"sizes_of_spin_moments_μB": {"Co": 1.36}}, "list_of_orders": [{"order": "the ground state's order (spins opposed in none of the Co–Co pairs at 3.20 Å and all at 11.18 Å)", "energy_meV_per_magnetic_atom": -2.1}, {"order": "parallel spins", "energy_meV_per_magnetic_atom": 0}, {"order": "spins opposed in none of the Co–Co pairs at 3.20 Å and half at 11.18 Å", "energy_meV_per_magnetic_atom": 2.3}, {"order": "spins opposed in 1/4 of the Co–Co pairs at 3.20 Å and none at 11.18 Å", "energy_meV_per_magnetic_atom": 26}, {"order": "spins opposed in all of the Co–Co pairs at 3.20 Å and none at 11.18 Å", "energy_meV_per_magnetic_atom": 91}]}, "ground_state": {"method": "r²SCAN", "program": "dft", "energy_above_hull_meV_per_atom": 24}, "notes_on_the_results": {"notes": ["By their coarse meshes of k-points, the list's energies can be several meV off.", "The magnetic order is undecided, since the lowest states are too close to rank with confidence. One of them has a net moment of 0.9 μB per formula unit, and the values are for another. Spins are parallel out to 10.09 Å, and opposed in all of the Co–Co pairs at 11.23 Å and in none at 11.50 Å. The spins form alternating (001) layers, 11.2 Å apart.", "This is the lowest state found from ten collinear starts. The list's distances and energies, per Co, are from rougher runs with fewer k-points, on the structure relaxed from parallel spins. With the two compared states relaxed and with the full k-points, this state lies 1.1 meV per Co below parallel spins. The list leaves out further states, from +48 up."]}}